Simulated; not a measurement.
{"formula": "Al5C3N", "space_group": "P6_3/mmc", "property": "effective masses", "method": {"name": "r²SCAN without spin–orbit coupling or phonons, as the bare bands' conductivity masses, averaged over each edge's carriers at 300 K", "program": "The DFT code and BoltzTraP2 26.3.1", "known_error": "In our tests against HSE06 with spin–orbit coupling, r²SCAN's mean masses were 8% off for the electrons of 12 semiconductors and 13% off for the holes of nine, which were mostly too light."}, "notes": ["A carrier's mass is the harmonic mean over directions.", "The distance to the next band is the least at one k-point, among the states within 0.1 eV of the edge.", "The remaining notes are on the crystal's structure and ground state.", "A measured crystal that otherwise matches it is reported with a distortion to a lower symmetry, which the calculated one lacks.", "The gap in r²SCAN is typically 20 to 30% too narrow, by our tests."], "values": {"electron_mass_mₑ": 0.37, "electron_masses_by_direction_mₑ": {"in the ab plane": 0.3, "along c": 0.62}, "electron_density_of_states_mass_mₑ": 0.84, "effective_density_of_conduction_states_at_300_K_per_cm3": 1.9e+19, "conduction_bottom_at": "M", "distance_to_the_next_conduction_band_eV": 0.09, "hole_mass_mₑ": 1.8, "hole_masses_by_direction_mₑ": {"in the ab plane": 1.4, "along c": 5.1}, "hole_density_of_states_mass_mₑ": 3.1, "effective_density_of_valence_states_at_300_K_per_cm3": 1.4e+20, "valence_top_at": "Γ", "distance_to_the_next_valence_band_eV": 0.0}, "structure": {"cell": {"a": 3.328, "c": 20.805}, "sites": [["Al", "2c", "1/3", "2/3", 0.25], ["Al", "4e", 0, 0, 0.1541], ["Al", "4f", "1/3", "2/3", 0.0479], ["C", "2a", 0, 0, 0], ["C", "4f", "1/3", "2/3", 0.1401], ["N", "2b", 0, 0, 0.25]], "relaxed_in": "r²SCAN", "starting_structure": "a calculated one from the Alexandria database"}, "ground_state": {"method": "r²SCAN", "program": "dft", "energy_above_hull_meV_per_atom": 47, "magnetic_order": "none"}, "notes_on_the_results": {"notes": ["Two bands meet at the valence top."]}, "run_times": {"this_property": ["r²SCAN single point with band energies (18 atoms, 98 k-points, bands at 40 k-points): 11 s on 4 vCPUs (AMD EPYC).", "r²SCAN single point with band energies, 5 runs (18 atoms, 98 k-points): from 7 s (bands at 116 k-points) to 14 s (bands at 320 k-points) on 16 vCPUs (AMD EPYC), summing to 53 s.", "BoltzTraP2, band interpolation and Boltzmann transport (18 atoms, 11 bands, 404 irreducible k-points): 20 s on 4 vCPUs (Intel Xeon).", "Together these used 16 vCPU-minutes."]}}